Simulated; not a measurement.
{"formula": "HfCoNiPt", "space_group": "Pmmm", "property": "optical response and colour of a metal", "method": {"name": "r²SCAN", "program": "dft", "known_error": "In our tests on 21 metals, its reflectance near 633 nm missed the measured one by 4 percentage points in the median, but by 19 to 28 in copper, TiN and AuAl₂, and in an earlier test by 38 in VN."}, "notes": ["The spectrum is that of independent particles, without local fields or spin–orbit coupling. The free electrons' damping isn't calculated, but taken as 0.1 eV. The transitions between bands are smeared by 0.1 eV, and their lifetimes, which would smooth peaks and dips, are left out.", "A reflectance is a flat surface's at normal incidence, and the colour is that of its mirror reflection in daylight. They and ε are means over polarisations. The film is free-standing and has that mean ε, and the sunlight is AM1.5G. The sphere is far smaller than the wavelength, and a value for a range is a mean over photon energy.", "These are the figures of the magnetic order that is given, and can change much with that order. The plasma energy and colour can be far off if the moments are false.", "The lowest plasmon is taken as the first energy at which ε₁ rises through zero with an ε₂ under 2, or under 5 if that zero is sharp. The strongest peak of energy loss can lie far higher. Over 8 eV ε₁ often grazes zero, so the plasmon can be many eV wide, and another zero could have counted. Its energy hasn't been tested against measurement.", "The remaining notes are on the crystal's structure and ground state.", "r²SCAN puts the magnetic metals Cr, Fe and Co too low in energy beside many of their compounds, so one that has been made can seem unstable, most of all where that element is among its competing phases.", "r²SCAN can give a metal moments that are too large, or that the real one lacks, and can choose the wrong order."], "values": {"unscreened_plasma_energy_of_free_electrons_eV": 3.22, "least_unscreened_plasma_energy_over_polarisations_eV": 2.95, "polarisation_of_plasmon_and_onset": "along c", "lowest_plasmon_eV": 15.6, "interband_onset_eV": null, "reflectance_percent": {"450 nm": 59, "550 nm": 60, "633 nm": 59, "650 nm": 58}, "permittivity_at_633_nm": {"ε1": 20, "ε2": 36}, "interband_ε2": {"0.5 eV": 19, "0.75 eV": 20, "1 eV": 21, "1.25 eV": 23, "1.5 eV": 25, "2 eV": 37, "3 eV": 24, "5 eV": 7.6}, "colour_CIELAB": {"L*": 82, "a*": -2, "b*": 1, "C*": 2}, "sunlight_absorbed_by_an_opaque_piece_percent": 44, "daylight_through_a_10_nm_film_percent": 10, "width_of_hyperbolic_range_eV": 0.0, "absorption_of_a_small_sphere_in_water_um2_per_um3": {"400 to 700 nm": 7.8, "700 to 1350 nm": 2.5}, "mean_interband_ε2_from_800_to_2500_nm": 22}, "structure": {"cell": {"a": 3.726, "b": 3.802, "c": 3.907}, "sites": [["Hf", "1a", 0, 0, 0], ["Co", "1f", 0.5, 0.5, 0], ["Ni", "1d", 0.5, 0, 0.5], ["Pt", "1g", 0, 0.5, 0.5]], "relaxed_in": "r²SCAN", "starting_structure": "a calculated one from the Alexandria database"}, "ground_state": {"method": "r²SCAN", "program": "dft", "energy_above_hull_meV_per_atom": 66, "magnetic_order": "ferromagnetic"}, "notes_on_the_results": {"notes": ["The free electrons' plasma energy is 3.22 eV (3.1 along a, 3.0 along b and 3.5 along c). The plasmon is given for light polarised along c, where the crystal conducts best. That polarisation's ε₁ first rises through zero at 0.59 eV, but with an ε₂ of 28 that is too damped to count as a plasmon. The lowest zero that is sharp, or has little loss, is the plasmon at 15.60 eV.", "Up to 8 eV, the mean ε₂ of the transitions between bands has a local peak of 38 at 2.2 eV. For light polarised along c, the ε₂ of the transitions between bands is already over 1 at 0.3 eV, the lowest energy that is looked at, so no onset is given. A clear window, in which it stays under 1 just above the plasmon, is looked for only where the plasmon lies under 5 eV.", "The absorption of a small sphere of it in water has no strong, clear peak between 0.5 and 5 eV, but rises to 71 μm² per μm³ by 5 eV. The sphere's plasmon needs ε₁ near −3.5 and a small ε₂.", "From 2.40 eV to 3.33 eV, ε₁ is negative for one polarisation and positive for another, and that is the widest of several such stretches. But to count as hyperbolic it has to be larger in size than ε₂ in both, and no such range is 0.05 eV wide. Within that stretch it comes nearest at 2.51 eV, where ε is 3.1 + 33i along a, −3.3 + 35i along b and 2.0 + 30i along c."]}, "run_times": {"this_property": ["r²SCAN single point with independent-particle optics (4 atoms, 3,744 k-points, 1,872-point k-mesh for the optics, 78 bands, k·p interpolation between the k-points, spin-polarised): 62 s on 16 vCPUs (AMD EPYC)."]}}